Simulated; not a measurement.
{"formula": "(SF3)(BF4)", "space_group": "Pnma", "property": "orbital make-up of the electronic states", "method": {"name": "r²SCAN+rVV10, with Löwdin's projections of the states", "program": "our DFT code", "known_error": "In our tests on 61 crystals, our DFT code and VASP agreed within 0.05 eV on a centre and 1 point on a share nine times in ten, but another choice of orbitals often changes a share by 10 to 60% of itself, and typically moves a centre by 0.1 eV, or by 0.3 for an early metal's d and 0.7 for a metal's p."}, "notes": ["Our DFT code projects the states on free atoms' orbitals, made orthogonal by Löwdin's method, and our own script averages over energy, so counts and shares are approximate.", "A shell's centre is the mean energy of the middle 80% of its filled states, over all its element's atoms, and its marks are the means around their 10% and 90% points. Its count includes its share of the bonds, so a formally empty shell has one too.", "What a shell has below the lowest energy that is counted, as in the 2s bands of N, O and F, is left out, so its count can be short.", "Energies are from the valence-band top, and states are counted down to −12 eV. A shell may have gaps between its marks, so its centre is a mean and needn't be a level. Weight in a distant band can pull a mark far out, and the centre too.", "The shares of the highest filled and the lowest empty state are means over any states that are degenerate with them. Those within 0.3 eV can differ, since a flatter band nearby can outweigh that state.", "The rest of the states lies in shells that aren't named, such as most elements' outer s, or in no orbital, as between the atoms.", "The remaining notes are on the crystal's structure and ground state.", "In a crystal of molecules, the gap in r²SCAN+rVV10 was typically 35 to 45% narrower than by G₀W₀ in our tests."], "values": {"filled_shells": {"B 2p": {"electrons_per_atom": 0.8, "centre_eV": -4.03, "lower_mark_eV": -4.5, "upper_mark_eV": -3.1}, "S 3p": {"electrons_per_atom": 1.8, "centre_eV": -6.19, "lower_mark_eV": -7.9, "upper_mark_eV": -1.3}, "F 2p": {"electrons_per_atom": 5.3, "centre_eV": -2.98, "lower_mark_eV": -6.6, "upper_mark_eV": -0.3}}, "shares_within_0.3_eV_of_the_valence_band_top_percent": {"F 2p": 96, "S 3p": 1, "the rest": 2}, "shares_within_0.3_eV_of_the_conduction_band_bottom_percent": {"S 3p": 63, "F 2p": 24, "the rest": 12}, "shares_of_the_highest_filled_state_percent": {"F 2p": 90, "S 3p": 4, "the rest": 6}, "shares_of_the_lowest_empty_state_percent": {"S 3p": 64, "F 2p": 23, "the rest": 13}}, "structure": {"cell": {"a": 9.142, "b": 5.488, "c": 8.836}, "sites": [["B", "4c", 0.0163, 0.25, 0.1674], ["S", "4c", 0.2753, 0.25, 0.6105], ["F", "4c", 0.0733, 0.25, 0.0222], ["F", "4c", 0.2118, 0.25, 0.7701], ["F", "4c", 0.3625, 0.25, 0.3383], ["F", "8d", 0.0648, 0.0418, 0.2459], ["F", "8d", 0.1802, 0.0412, 0.5495]], "relaxed_in": "r²SCAN+rVV10", "starting_structure": "a measured one from the Crystallography Open Database"}, "ground_state": {"method": "r²SCAN+rVV10", "program": "our DFT code", "energy_above_hull_meV_per_atom": 0, "magnetic_order": "none"}, "notes_on_the_results": {"notes": ["The remaining notes are on the crystal's structure and ground state.", "Its volume ends 11% smaller than in the measured structure from which it began. The calculation leaves out thermal and zero-point expansion."]}, "run_times": {"this_property": ["Our DFT code, r²SCAN+rVV10 single point with density of states (36 atoms, 45 k-points, 420-point k-mesh for the density of states): 37 s on 16 vCPUs (AMD EPYC)."]}}